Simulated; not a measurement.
{"formula": "AlCrS3", "space_group": "Cmc2_1", "property": "lattice thermal conductivity", "of": {"temperature_K": 600}, "method": {"name": "the phonons' Boltzmann equation with three-phonon, four-phonon and isotope scattering but none by spins, and wave-like tunnelling between branches, on forces from r²SCAN+rVV10", "program": "The DFT code, phono3py 4.13 and FourPhonon 1.3, with our own scripts for the force constants", "known_error": "In our test of r²SCAN+rVV10 near 300 K on 14 crystals of layers or chains, and none of molecules, it was typically a factor of 1.4 from the measured value, and mostly too high. None of those was a metal or a magnet, or held hydrogen."}, "notes": ["The conductivity is a mean over directions, for the perfect lattice as it is at 0 K, whether or not that survives to this temperature.", "The force constants were fitted to the forces in 142 randomly displaced supercells, with Born charges found by perturbation theory with PBEsol+U, on the crystal as relaxed in that, with a U of 2.8 eV on Cr.", "Across weak bonds the value is the least sure: in three layered crystals, other random supercells moved it by 11 to 24%, and the ratio of the best direction to the worst by up to 37%.", "The forces are those of the ferromagnetic state that was calculated, at 0 K. Heat that the spins carry is left out, and so is their scattering of phonons. That scattering would lower the lattice's part, above all where the spins are disordered. In our test at 300 K, MnF₂, MnO and MnTe, and NiO and Fe₂O₃ with a U, came out at 0.7 to 1.4 times their measured conductivities, but Cr₂O₃ at 3.4 times.", "The strongest bonds set the cubic forces' share, which says little of a loosely held atom.", "The carriers' medians are weighted by the heat that each mode carries, and that of the free path needn't be the product of the other two. These medians follow whichever modes still carry the heat, so more scattering can raise them.", "The carriers' speed along a direction is only its part that way, and the figures that name no direction are of the mean.", "Branches are counted from the lowest at each wavevector.", "The phonons' mesh has 918 wavevectors, and a listed mode's share of the heat is that of all its equivalent wavevectors together. The modes nearest Γ also stand for the longer waves that the mesh misses, so their shares, and those of the lowest frequencies, depend on the mesh.", "Tunnelling between branches is in the conductivity, and is left out of the shares of the heat and of the medians.", "The grains' walls are taken to scatter every phonon. The values by axis within one grain include tunnelling.", "The crystal is taken as perfectly ordered, and any mixing of its elements on one kind of site, as in a solid solution, would usually lower the conductivity, and greatly if their masses differ widely.", "An element's sites are numbered in the order in which the structure lists them.", "The heat capacity and the diffusivity too are the vibrations' alone.", "Wavevectors q are in the reciprocal axes of the conventional cell. After ≡ comes the shortest equivalent one.", "The remaining notes are on the crystal's structure and ground state.", "Without a U, the gap in r²SCAN+rVV10 of a compound with moments on an open d shell can be several times too narrow.", "r²SCAN+rVV10 can choose the wrong magnetic order, or give one to a crystal that really has none."], "caution": "The crystal's structure or ground state is in some doubt; see the notes after the results.", "values": {"conductivity_W_per_m_K": 10, "conductivity_by_axis_W_per_m_K": {"a": 17, "b": 1.1, "c": 12}, "isotopically_pure_conductivity_W_per_m_K": 10, "conductivity_in_100_nm_grains_W_per_m_K": 6.2, "conductivity_by_axis_within_one_100_nm_grain_W_per_m_K": {"a": 11, "b": 0.54, "c": 7.0}, "frequency_below_which_heat_is_carried_in_100_nm_grains_cm-1": {"50%": 94, "90%": 181}, "percent_of_heat_by_the_lowest_three_branches_in_100_nm_grains": 63, "lattice_thermal_diffusivity_mm2_per_s": 4.9, "isochoric_heat_capacity_MJ_per_m3_K": 2.06, "heat_carriers": {"median_free_path_nm": 58, "median_speed_km_per_s": 3.4, "median_lifetime_ps": 15, "percent_of_heat_capacity_that_carries_half_the_heat": 1.2}, "heat_carriers_along_the_best_direction": {"median_speed_km_per_s": 2.8, "median_lifetime_ps": 11, "percent_of_heat_capacity_that_carries_half_the_heat": 1.3}, "heat_carriers_along_the_worst_direction": {"median_speed_km_per_s": 1.9, "median_lifetime_ps": 42, "percent_of_heat_capacity_that_carries_half_the_heat": 0.05}, "frequency_below_which_heat_is_carried_cm-1": {"50%": 69, "90%": 165}, "percent_of_heat_by_frequency_cm-1": {"0 to 40": 19, "40 to 60": 27, "60 to 80": 10, "80 to 100": 12, "100 to 120": 9, "120 to 140": 6, "140 to 160": 5, "160 to 180": 5, "180 to 200": 2, "over 200": 4}, "percent_of_heat_by_branch": {"1": 19, "2": 27, "3": 29, "4": 4, "5": 3, "6": 4, "7 to 30": 14}, "modes_that_carry_the_most_heat": [{"branch": 3, "at": "q = (0, 1/3, 1/9)", "equivalent_wavevectors": 4, "frequency_cm-1": 46, "speed_km_per_s": 6.7, "lifetime_ps": 43, "percent_of_heat": 3.1}, {"branch": 3, "at": "q = (1/17, 1/3, 0)", "equivalent_wavevectors": 4, "frequency_cm-1": 40, "speed_km_per_s": 6.0, "lifetime_ps": 51, "percent_of_heat": 2.8}, {"branch": 3, "at": "q = (1/17, 0, 0)", "equivalent_wavevectors": 2, "frequency_cm-1": 37, "speed_km_per_s": 6.6, "lifetime_ps": 74, "percent_of_heat": 2.6}, {"branch": 3, "at": "q = (0, 0, 1/9)", "equivalent_wavevectors": 2, "frequency_cm-1": 46, "speed_km_per_s": 7.0, "lifetime_ps": 53, "percent_of_heat": 2.6}, {"branch": 3, "at": "q = (1/17, 1/3, 1/9)", "equivalent_wavevectors": 8, "frequency_cm-1": 58, "speed_km_per_s": 6.2, "lifetime_ps": 23, "percent_of_heat": 2.5}, {"branch": 2, "at": "q = (1/17, 1/3, 1/9)", "equivalent_wavevectors": 8, "frequency_cm-1": 37, "speed_km_per_s": 3.9, "lifetime_ps": 56, "percent_of_heat": 2.4}, {"branch": 3, "at": "q = (1/17, 0, 1/9)", "equivalent_wavevectors": 4, "frequency_cm-1": 57, "speed_km_per_s": 6.4, "lifetime_ps": 26, "percent_of_heat": 1.7}, {"branch": 2, "at": "q = (1/17, 0, 1/9)", "equivalent_wavevectors": 4, "frequency_cm-1": 35, "speed_km_per_s": 4.1, "lifetime_ps": 61, "percent_of_heat": 1.6}], "heat_capacity_weighted_anharmonic_linewidth_percent_of_frequency": 1.4, "cubic_forces_at_classical_thermal_displacements_percent_of_harmonic": 22, "four_phonon_percent_of_heat_carrying_phonons_scattering": 9, "tunnelling_percent_of_conductivity": 1}, "structure": {"cell": {"a": 3.596, "b": 18.402, "c": 5.832}, "sites": [["Al", "4a", 0, 0.1182, 0], ["Cr", "4a", 0, 0.3282, 0.0683], ["S", "4a", 0, 0.1111, 0.3778], ["S", "4a", 0, 0.2253, 0.8021], ["S", "4a", 0, 0.4324, 0.3334]], "relaxed_in": "r²SCAN+rVV10", "starting_structure": "a calculated one from the Alexandria database"}, "ground_state": {"method": "r²SCAN+rVV10", "program": "dft", "energy_above_hull_meV_per_atom": 13, "magnetic_order": "ferromagnetic"}, "notes_on_the_results": {"notes": ["The conductivity would be 11% higher without four-phonon scattering, and 5% lower in the relaxation-time approximation.", "Our own correction for the longest sound waves, which phono3py's mesh samples poorly, gives 10% of the conductivity.", "By the fitted force constants, the lowest optical mode at Γ is 83 cm⁻¹, moving the atoms mostly along a, with 51% of its kinetic energy on S (29% on S3 and 16% on S1), 25% on Al and 24% on Cr; and the lowest mode of the waves that double the cell, at the zone-boundary point q = (1, 0, 0) ≡ (0, 1, 0), is 19 cm⁻¹, moving the atoms mostly along c, with 54% of its kinetic energy on S (18% on S2 and 18% on S1), 30% on Cr and 15% on Al. Under 40 cm⁻¹ the fit can be off by tens of cm⁻¹, and can hide a weak instability. A mode can be low because its atoms are heavy, so these shares needn't show which atom is held most loosely.", "A separate calculation of its harmonic spectrum, by frozen waves, found no imaginary mode at its own wavevectors.", "The remaining notes are on the crystal's structure and ground state.", "The crystal lies 13 meV per atom above another structure of this formula, one built by analogy with a form of GaCrSe₃, in space group Pnma."]}, "run_times": {"this_property": ["Drawing of randomly displaced supercells: 2 s on 4 vCPUs (Intel Xeon).", "r²SCAN+rVV10 single point, 146 runs (spin-polarised): from 8 s (30 atoms, 12 k-points) to 28 s (50 atoms, 24 k-points) on 16 vCPUs, summing to 35 min.", "PBEsol+U single point (10 atoms, 60 k-points, spin-polarised): 13 s on 4 vCPUs (AMD EPYC).", "PBEsol+U relaxation, 2 runs (10 atoms, spin-polarised): 12 s (240 k-points, 2 steps) and 14 s (135 k-points, 8 steps) on 16 vCPUs (AMD EPYC).", "PBEsol+U single point with band energies (10 atoms, 240 k-points, bands at 63 k-points, spin-polarised): 14 s on 16 vCPUs (AMD EPYC).", "PBEsol+U single point with band energies, 2 runs (10 atoms, 240 k-points, bands at 26 k-points, spin-polarised): 31 to 34 s each on 4 vCPUs (AMD EPYC).", "PBEsol+U DFPT permittivity and Born charges with their ground state (10 atoms, 120 k-points, further k-points of its own for the field's response, spin-polarised): 46 s on 16 vCPUs (AMD EPYC).", "phono3py and FourPhonon, phonon Boltzmann transport with three-phonon scattering and randomly sampled four-phonon processes, after a fit of force constants to given forces (10 atoms, 918 three-phonon q-points): 3.7 min on 16 vCPUs (Intel Xeon).", "Together these used 11 vCPU-hours."]}}